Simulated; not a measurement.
{"formula": "MgTe2", "space_group": "Pa-3", "property": "surface energy and band edges", "of": {"face": "(2 1 0)", "termination": "half a plane of Mg, with Te at 1.07 Å beneath it as cut"}, "method": {"name": "r²SCAN+rVV10 on a slab, with HSE06 for the band edges that are marked so", "program": "dft", "known_error": "In our tests on ten faces, ionisation energies were on average 0.4 eV off in HSE06 and 0.8 in r²SCAN, and up to 1.1 and 1.7 too low (MgO), and seven faces' affinities 0.3 and 0.4 eV off on average, and up to 0.9 and 1.2; the surface energy is untested."}, "notes": ["The band edges are the crystal's own, and leave out the face's states in the gap.", "The cut leaves half of one plane on each side, and a face that ends in a whole plane can have very different values.", "The cut breaks 9.0 Mg–Te (2.95 Å) and 1.8 Te–Te (2.76 Å) bonds per nm², for the two new faces together.", "The slab is bare and stoichiometric. A learned potential (PET-OMat) chose its cut and starting positions, from which r²SCAN+rVV10 relaxed it, with its middle held. A reconstruction may have been missed.", "The values leave out spin–orbit coupling.", "The remaining notes are on the crystal's structure and ground state.", "The gap in r²SCAN+rVV10 is typically 20 to 30% too narrow, by our tests."], "caution": "Some of these results are doubtful; see the notes after them.", "structure": {"cell": {"a": 7.044}, "sites": [["Mg", "4a", 0, 0, 0], ["Te", "8c", 0.3868, 0.3868, 0.3868]], "relaxed_in": "r²SCAN+rVV10", "starting_structure": "a measured one from the Crystallography Open Database", "slab": {"atoms": 72, "thickness_A": 18.9, "surface_cell": {"a": 7.04, "b": 15.75, "gamma": 90.0}}}, "values": {"surface_energy_J_per_m2": 0.56, "ionisation_energy_eV": 5.44, "electron_affinity_eV": 4.1, "ionisation_energy_hse06_eV": 5.63, "electron_affinity_hse06_eV": 3.81, "gap_at_face_eV": 1.21, "empty_surface_states_below_conduction_bottom_eV": 0.13, "tensile_surface_stress_averaged_over_directions_N_per_m": 0.4, "outer_atoms_move_out_from_slab_middle_A": {"Mg": -1.28}}, "ground_state": {"method": "r²SCAN+rVV10", "program": "dft", "energy_above_hull_meV_per_atom": 0, "magnetic_order": "none"}, "notes_on_the_results": {"notes": ["Relaxing forms new Te–Te bonds of 2.81 Å in place of severed ones.", "It moves Mg atoms by up to 1.4 Å, so the values are of a face that has rearranged, and may no longer end as it was cut.", "Another cut of this face gives 0.55 J/m²."]}, "run_times": {"this_property": ["The learned potential PET-OMat, first guess at the structure, which DFT may not use (12 atoms): 11 s on 4 vCPUs (AMD EPYC).", "The learned potential PET-OMat, screening and relaxations of candidate slabs, 3 runs (at most 128 atoms): from 60 s (1 face) to 4.8 min (8 faces) on 16 vCPUs (AMD EPYC), summing to 7.2 min.", "r²SCAN+rVV10 relaxation in a fixed cell (24 atoms, 9 k-points, cell with vacuum, 4 steps): 52 s on 4 vCPUs (AMD EPYC 9R45).", "r²SCAN+rVV10 relaxation in a fixed cell, 9 runs (cell with vacuum): from 34 s (36 atoms, 6 k-points, 4 steps) to 2.4 min (72 atoms, 6 k-points, 5 steps) on 16 vCPUs (AMD EPYC), summing to 12 min.", "r²SCAN+rVV10 single point, 6 runs: from 12 s (12 atoms, 48 k-points) to 3.5 min (48 atoms, 6 k-points, cell with vacuum) on 4 vCPUs, summing to 5.3 min.", "r²SCAN+rVV10 single point, 13 runs (cell with vacuum): from 18 s (36 atoms, 4 k-points) to 82 s (72 atoms, 6 k-points) on 16 vCPUs (AMD EPYC), summing to 9.7 min.", "r²SCAN+rVV10 single point with band energies, 5 runs (cell with vacuum): from 48 s (36 atoms, 9 k-points, bands at 16 k-points) to 3.5 min (72 atoms, 6 k-points, bands at 14 k-points) on 16 vCPUs (AMD EPYC), summing to 12 min.", "r²SCAN+rVV10 single point with band energies, 2 runs (12 atoms, bands at 1 k-point): 9 s (3×3×3 k-mesh) and 10 s (54 k-points) on 4 vCPUs (AMD EPYC).", "HSE06 single point with band energies (12 atoms, 54 k-points, bands at 1 k-point): 24 s on 16 vCPUs (AMD EPYC).", "HSE06 single point, 4 runs (cell with vacuum): from 5.1 min (24 atoms, 4 k-points) to 22 min (48 atoms, 2 k-points) on 16 vCPUs (AMD EPYC), summing to 63 min.", "HSE06 single point (48 atoms, 2 k-points, cell with vacuum): 36 min on 32 vCPUs (AMD EPYC).", "Together these used 47 vCPU-hours.", "These runs were for 5 cuts of its faces together."]}}